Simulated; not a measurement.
{"formula": "MgIn2F4", "space_group": "C2/c", "property": "effective masses", "method": {"name": "r²SCAN without spin–orbit coupling or phonons, as the bare bands' conductivity masses, averaged over each edge's carriers at 300 K", "program": "The DFT code and BoltzTraP2 26.3.1", "known_error": "In our tests against HSE06 with spin–orbit coupling, r²SCAN's mean masses were 8% off for the electrons of 12 semiconductors and 13% off for the holes of nine, which were mostly too light."}, "notes": ["A carrier's mass is the harmonic mean over directions.", "The distance to the next band is the least at one k-point, among the states within 0.1 eV of the edge.", "Spin–orbit coupling on its heavy atoms can change the masses markedly.", "Coordinates of k are in the reciprocal axes of the conventional cell.", "The remaining notes are on the crystal's structure and ground state.", "The gap of a halide in r²SCAN is typically 25 to 35% too narrow, by our tests."], "values": {"electron_mass_mₑ": 0.75, "electron_masses_by_direction_mₑ": {"at 31° from [101]": 0.52, "along b": 0.88, "at 5° from [10−1]": 1.0}, "electron_density_of_states_mass_mₑ": 2.0, "effective_density_of_conduction_states_at_300_K_per_cm3": 7e+19, "conduction_bottom_at": "near k = (0.03, 0.57, −0.31)", "distance_to_the_next_conduction_band_eV": 0.67, "hole_mass_mₑ": 0.68, "hole_masses_by_direction_mₑ": {"at 30° from [10−1]": 0.29, "along b": 1.7, "at 6° from [101]": 2.4}, "hole_density_of_states_mass_mₑ": 1.1, "effective_density_of_valence_states_at_300_K_per_cm3": 3e+19, "valence_top_at": "zone-boundary point k = (1, 0, 0)", "distance_to_the_next_valence_band_eV": 1.95}, "structure": {"cell": {"a": 10.373, "b": 8.504, "c": 5.287, "beta": 93.5}, "sites": [["Mg", "4e", 0, 0.0866, 0.25], ["In", "8f", 0.1584, 0.3557, 0.7373], ["F", "8f", 0.0975, 0.0869, 0.5864], ["F", "8f", 0.1333, 0.2325, 0.1263]], "relaxed_in": "r²SCAN", "starting_structure": "a calculated one from the Alexandria database"}, "ground_state": {"method": "r²SCAN", "program": "dft", "energy_above_hull_meV_per_atom": 63, "magnetic_order": "none"}, "notes_on_the_results": {"notes": ["The remaining notes are on the crystal's structure and ground state.", "The crystal's relaxation began in space group P-1 with 14 atoms in the primitive cell, and ended within 0.03 Å of the higher symmetry of space group C2/c."]}, "run_times": {"this_property": ["r²SCAN single point with band energies, 5 runs (14 atoms, 48 k-points): from 12 s (bands at 110 k-points) to 17 s (bands at 292 k-points) on 16 vCPUs (AMD EPYC), summing to 68 s.", "r²SCAN single point with band energies (14 atoms, 48 k-points, bands at 1 k-point): 10 s on 4 vCPUs (AMD EPYC).", "BoltzTraP2, band interpolation and Boltzmann transport (14 atoms, 3 bands, 616 irreducible k-points): 10 s on 4 vCPUs (AMD EPYC).", "Together these used 19 vCPU-minutes."]}}